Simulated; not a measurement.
{"series": "Ions by the loss of SiH3 from M(SiH3)(CO)4, in the gas", "what_changes": "the central atom, M", "about": "These values are gathered from the members' own records, and the series may have further members that aren't given here. A pair of members is compared in the methods that have both. The methods disagree on it if two put it in opposite orders, each by more than any stated margin, and it's otherwise too close to tell if one is within that margin. Signs are counted likewise. A percentage is null where the mean size is within the margin. Agreement between methods doesn't show that they're right.", "quantities": [{"quantity": "the threshold at 0 K of dissociative attachment, with the electron on what is lost, in eV", "methods_and_checks": ["A threshold is the least energy that an electron has to bring for the parts at rest, with no barrier or resonance calculated, and a negative one means that the step gives out energy. Single points in PySCF, in a triple-zeta basis with diffuse functions (quadruple zeta for CCSD(T)), on ωB97X-D3(BJ) structures, with a shared spin–orbit shift and, unless the value is vertical, zero-point energy. A member may never have been made. Each ion has the lowest form that any start reached. Other isomers weren't searched for, and may lie lower. Thresholds of attachment aren't checked against measurements."], "members": [{"member": "e⁻ + Mn(SiH3)(CO)4 → Mn(CO)4 + SiH3⁻", "note": "The quartet of Mn(CO)4 lies too close to its doublet to be sure of its spin. In the reference determinant of B2GP-PLYP-D3(BJ), Mn(CO)4 is a mixture of spins (⟨S²⟩ is 1.08, against 0.75 for a pure doublet), which makes B2GP-PLYP-D3(BJ) less sure.", "ωB97M-V": 1.22, "PBE0-D3(BJ)": 1.1, "r²SCAN-D4": 1.16, "B2GP-PLYP-D3(BJ)": 1.78}, {"member": "e⁻ + Co(SiH3)(CO)4 → Co(CO)4 + SiH3⁻", "note": "The double hybrid lies 1.96 eV outside the other functionals' range for this value. Either side may be wrong, as where one determinant describes a species badly. In the reference determinant of B2GP-PLYP-D3(BJ), Co(CO)4 is a mixture of spins (⟨S²⟩ is 1.35, against 0.75 for a pure doublet), which makes B2GP-PLYP-D3(BJ) less sure.", "ωB97M-V": 0.86, "PBE0-D3(BJ)": 0.98, "r²SCAN-D4": 1.23, "B2GP-PLYP-D3(BJ)": 3.18}, {"member": "e⁻ + Rh(SiH3)(CO)4 → Rh(CO)4 + SiH3⁻", "ωB97M-V": 1.3, "PBE0-D3(BJ)": 1.27, "r²SCAN-D4": 1.27, "B2GP-PLYP-D3(BJ)": 1.7}, {"member": "e⁻ + Ir(SiH3)(CO)4 → Ir(CO)4 + SiH3⁻", "ωB97M-V": 1.58, "PBE0-D3(BJ)": 1.5, "r²SCAN-D4": 1.45, "B2GP-PLYP-D3(BJ)": 1.86}], "agreement": {"margin": 0.05, "all methods": {"on_each_member's_sign": {"agree": 4, "disagree": 0}, "on_each_pair's_order": {"agree": 2, "disagree": 4}}, "PBE0-D3(BJ) against ωB97M-V": {"on_each_member's_sign": {"agree": 4, "disagree": 0}, "on_each_pair's_order": {"agree": 6, "disagree": 0}, "mean_difference": -0.0275, "mean_absolute_difference_as_percent_of_the_mean_size": 7.1, "mean_absolute_difference_in_changes_between_members_as_percent_of_their_mean_size": 34.4}, "r²SCAN-D4 against ωB97M-V": {"on_each_member's_sign": {"agree": 4, "disagree": 0}, "on_each_pair's_order": {"agree": 4, "disagree": 1, "too_close_to_tell": 1}, "mean_difference": 0.0375, "mean_absolute_difference_as_percent_of_the_mean_size": 11.9, "mean_absolute_difference_in_changes_between_members_as_percent_of_their_mean_size": 68.3}, "B2GP-PLYP-D3(BJ) against ωB97M-V": {"on_each_member's_sign": {"agree": 4, "disagree": 0}, "on_each_pair's_order": {"agree": 2, "disagree": 4}, "mean_difference": 0.89, "mean_absolute_difference_as_percent_of_the_mean_size": 71.8, "mean_absolute_difference_in_changes_between_members_as_percent_of_their_mean_size": 280.4}}}, {"quantity": "the threshold at 0 K of dissociative ionisation, in eV", "methods_and_checks": ["A threshold is the least energy that an electron has to bring for the parts at rest, with no barrier or resonance calculated, and a negative one means that the step gives out energy. Single points in PySCF, in a triple-zeta basis with diffuse functions (quadruple zeta for CCSD(T)), on ωB97X-D3(BJ) structures, with a shared spin–orbit shift and, unless the value is vertical, zero-point energy. A member may never have been made. Each ion has the lowest form that any start reached. Other isomers weren't searched for, and may lie lower. The check that follows covers only the members that are marked as within it. On 16 measured thresholds of dissociative ionisation (of halomethanes, three hydrides and three carbonyls), ωB97M-V is off by a mean of 0.25 eV (2.1%), which passes the limit of 3% that was set beforehand, as do its trends."], "members": [{"member": "e⁻ + Mn(SiH3)(CO)4 → Mn(CO)4⁺ + SiH3 + 2 e⁻", "note": "The methods disagree on the spin of Mn(CO)4⁺: the triplet is lower in r²SCAN-D4 and B2GP-PLYP-D3(BJ), by up to 0.14 eV. The relaxed Mn(CO)4⁺ is taken as the quintet in every method. The methods disagree on the spin of Mn(CO)4⁺: the singlet is lower in r²SCAN-D4, by up to 0.07 eV. The relaxed Mn(CO)4⁺ is taken as the quintet in every method. Its own record has more doubts.", "ωB97M-V": 9.13, "PBE0-D3(BJ)": 9.48, "r²SCAN-D4": 10.35, "B2GP-PLYP-D3(BJ)": 10.77}, {"member": "e⁻ + Co(SiH3)(CO)4 → Co(CO)4⁺ + SiH3 + 2 e⁻", "note": "The methods disagree on the spin of Co(CO)4⁺: the singlet is lower in B2GP-PLYP-D3(BJ), by up to 0.09 eV. The relaxed Co(CO)4⁺ is taken as the triplet in every method. ωB97M-V lies 0.39 eV outside the other functionals' range for this value, so the main value is unsure. In smaller compounds of transition metals where it did so, CCSD(T) usually lay towards the others. Its own record has more doubts.", "ωB97M-V": 9.32, "PBE0-D3(BJ)": 9.71, "r²SCAN-D4": 10.6, "B2GP-PLYP-D3(BJ)": 12.05}, {"member": "e⁻ + Rh(SiH3)(CO)4 → Rh(CO)4⁺ + SiH3 + 2 e⁻", "ωB97M-V": 9.16, "PBE0-D3(BJ)": 9.29, "r²SCAN-D4": 9.52, "B2GP-PLYP-D3(BJ)": 9.7}, {"member": "e⁻ + Ir(SiH3)(CO)4 → Ir(CO)4⁺ + SiH3 + 2 e⁻", "ωB97M-V": 9.7, "PBE0-D3(BJ)": 9.81, "r²SCAN-D4": 9.92, "B2GP-PLYP-D3(BJ)": 9.93}], "agreement": {"margin": 0.05, "all methods": {"on_each_member's_sign": {"agree": 4, "disagree": 0}, "on_each_pair's_order": {"agree": 3, "disagree": 2, "too_close_to_tell": 1}}, "PBE0-D3(BJ) against ωB97M-V": {"on_each_member's_sign": {"agree": 4, "disagree": 0}, "on_each_pair's_order": {"agree": 5, "disagree": 0, "too_close_to_tell": 1}, "mean_difference": 0.245, "mean_absolute_difference_as_percent_of_the_mean_size": 2.6, "mean_absolute_difference_in_changes_between_members_as_percent_of_their_mean_size": 56.7}, "r²SCAN-D4 against ωB97M-V": {"on_each_member's_sign": {"agree": 4, "disagree": 0}, "on_each_pair's_order": {"agree": 3, "disagree": 2, "too_close_to_tell": 1}, "mean_difference": 0.77, "mean_absolute_difference_as_percent_of_the_mean_size": 8.3, "mean_absolute_difference_in_changes_between_members_as_percent_of_their_mean_size": 216.0}, "B2GP-PLYP-D3(BJ) against ωB97M-V": {"on_each_member's_sign": {"agree": 4, "disagree": 0}, "on_each_pair's_order": {"agree": 3, "disagree": 2, "too_close_to_tell": 1}, "mean_difference": 1.28, "mean_absolute_difference_as_percent_of_the_mean_size": 13.8, "mean_absolute_difference_in_changes_between_members_as_percent_of_their_mean_size": 459.9}}}, {"quantity": "the threshold at 0 K of dissociative attachment, with the electron on what remains, in eV", "methods_and_checks": ["A threshold is the least energy that an electron has to bring for the parts at rest, with no barrier or resonance calculated, and a negative one means that the step gives out energy. Single points in PySCF, in a triple-zeta basis with diffuse functions (quadruple zeta for CCSD(T)), on ωB97X-D3(BJ) structures, with a shared spin–orbit shift and, unless the value is vertical, zero-point energy. A member may never have been made. Each ion has the lowest form that any start reached. Other isomers weren't searched for, and may lie lower. Thresholds of attachment aren't checked against measurements."], "members": [{"member": "e⁻ + Mn(SiH3)(CO)4 → Mn(CO)4⁻ + SiH3", "note": "ωB97M-V lies 0.45 eV outside the other functionals' range for this value, so the main value is unsure. In smaller compounds of transition metals where it did so, CCSD(T) usually lay towards the others.", "ωB97M-V": 0.71, "PBE0-D3(BJ)": 0.26, "r²SCAN-D4": -0.07, "B2GP-PLYP-D3(BJ)": -0.52}, {"member": "e⁻ + Co(SiH3)(CO)4 → Co(CO)4⁻ + SiH3", "note": "The double hybrid lies 1.35 eV outside the other functionals' range for this value. Either side may be wrong, as where one determinant describes a species badly.", "ωB97M-V": 0.03, "PBE0-D3(BJ)": -0.24, "r²SCAN-D4": -0.55, "B2GP-PLYP-D3(BJ)": -1.9}, {"member": "e⁻ + Rh(SiH3)(CO)4 → Rh(CO)4⁻ + SiH3", "note": "ωB97M-V lies 0.31 eV outside the other functionals' range for this value, so the main value is unsure. In smaller compounds of transition metals where it did so, CCSD(T) usually lay towards the others.", "ωB97M-V": 0.19, "PBE0-D3(BJ)": -0.11, "r²SCAN-D4": -0.37, "B2GP-PLYP-D3(BJ)": -0.25}, {"member": "e⁻ + Ir(SiH3)(CO)4 → Ir(CO)4⁻ + SiH3", "ωB97M-V": 0.22, "PBE0-D3(BJ)": -0.09, "r²SCAN-D4": -0.33, "B2GP-PLYP-D3(BJ)": -0.06}], "agreement": {"margin": 0.05, "all methods": {"on_each_member's_sign": {"agree": 0, "disagree": 3, "too_close_to_tell": 1}, "on_each_pair's_order": {"agree": 3, "disagree": 2, "too_close_to_tell": 1}}, "PBE0-D3(BJ) against ωB97M-V": {"on_each_member's_sign": {"agree": 1, "disagree": 2, "too_close_to_tell": 1}, "on_each_pair's_order": {"agree": 5, "disagree": 0, "too_close_to_tell": 1}, "mean_difference": -0.333, "mean_absolute_difference_as_percent_of_the_mean_size": 115.7, "mean_absolute_difference_in_changes_between_members_as_percent_of_their_mean_size": 26.6}, "r²SCAN-D4 against ωB97M-V": {"on_each_member's_sign": {"agree": 0, "disagree": 3, "too_close_to_tell": 1}, "on_each_pair's_order": {"agree": 5, "disagree": 0, "too_close_to_tell": 1}, "mean_difference": -0.618, "mean_absolute_difference_as_percent_of_the_mean_size": 214.8, "mean_absolute_difference_in_changes_between_members_as_percent_of_their_mean_size": 34.3}, "B2GP-PLYP-D3(BJ) against ωB97M-V": {"on_each_member's_sign": {"agree": 0, "disagree": 3, "too_close_to_tell": 1}, "on_each_pair's_order": {"agree": 3, "disagree": 2, "too_close_to_tell": 1}, "mean_difference": -0.97, "mean_absolute_difference_as_percent_of_the_mean_size": 337.4, "mean_absolute_difference_in_changes_between_members_as_percent_of_their_mean_size": 277.3}}}]}